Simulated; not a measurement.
{"film": "amorphous In–Ga–Zn oxide (In:Ga:Zn = 3:1:2)", "defect": "an oxygen vacancy", "series": "Oxygen vacancies in amorphous In–Ga–Zn oxide (In:Ga:Zn = 3:1:2), from site to site", "method": "Plane-wave PAW DFT in our DFT code, at the one k-point (¼, ¼, ¼) and at the film's own fixed lattice. r²SCAN found the structures, with the middle of a smooth cutoff at 330 eV in the searches and then at 540 eV. HSE06, DD-PBE0 and HISS are single points at those structures, at 510 eV. DD-PBE0 has 1/ε∞ = 0.26 of exact exchange, by the film's calculated ε∞, and HISS is a double range-separated hybrid. An even number of electrons was relaxed without spin, and then tested for a lower magnetic state in r²SCAN, but in the hybrids only at saddles with a narrow gap. \"HSE06, relaxed\" is no single point, but has each structure converged again in HSE06. At each charge DFT relaxed starting structures about the site, and for a full shell that stayed there a learned potential proposed more. The lowest form at the site was taken, which needn't be the lowest in the cell. Where hops were searched, it then settled, step by step, into any lower minimum that it reaches with its electrons kept, either over less than 0.2 eV or, if that minimum is no hop away, by a way no higher than its lowest hop. Values are for the settled form unless they say otherwise. A vacancy lies at that O site of the perfect film which is left over when all O are matched to those by the least movement, so it can move while trapped electrons stay on some of the same metals. An ionised one often settles at another site, and its main level then includes that move. Annealing, which wasn't done, would let an ionised one find lower sites and the glass close up further about it, and so raise its levels. A formation energy has the Fermi level at the conduction edge, counts O from ½O₂ and H from ½H₂ at rest, and has Kumagai and Oba's correction for a charge's images. A level (q/q′) is the Fermi level at which those charges tie. Levels are counted from the same method's conduction edge in the perfect cell, with its atoms at rest, so a negative one is in the gap and a positive one in the band. That edge is at Γ, from a 2×2×2 mesh. Electrons that spread over more than a quarter of the atoms are the band's, and give no value. Atoms' shares and charges, lengths and harmonic wavenumbers are r²SCAN's. A free energy adds the ideal gas and three modes for each atom that comes or goes, and no other change in the film's vibrations or edges. To see whether the glass itself had relaxed, each full shell's form was undone, with any missing O put back in the best of up to 25 holes. A form one hop away wasn't, and may include such a gain. It's the end of one of the lowest few hops, and others may end lower. In, Ga and Zn count as bonded to O within 2.65, 2.35 and 2.5 Å, and to H within 2.45, 2.2 and 2.25. A bond to O is broken or made if it passes that by 0.15 Å on both sides. Coordinates are in Å from the O, the vacant site, the H or the middle of two H.", "film's_making": "The film is modelled by 7 cubic, periodic and stoichiometric cells of 168 atoms, with no surface and no hydrogen of their own. A learned potential cooled each from a melt, at 10 K/ps from 1,900 to 700 K, at no pressure. 1 more of this film's cells was dropped for beginning to crystallise. r²SCAN relaxed the cells to zero pressure, though a cube keeps a shear stress of about 1 GPa, and aged them: it put a vacancy (neutral, and +2) or a proton at each O, or a hydride beside each metal atom, relaxed, undid that and relaxed again, and kept any form that was over 0.04 eV lower with no O–O or metal–metal bond. A wider search can still find lower ones. A sputtered or ALD film isn't made so, and its structure may differ.", "known_errors": "At 34 sites r²SCAN's search was repeated with twice the effort and another seed. Of their 60 forms, 49 kept their energy within 0.05 eV. Seven came out lower, by up to 0.4 eV (about 30% of r²SCAN's gap), and four higher, by up to 0.75. Forms in five compositions were relaxed again in cells eight times as large, in r²SCAN at the lower cutoff and with no new search. Some bare vacancies then gave their electrons to the band, and fell by 0.4 to 1.5 eV (30% of r²SCAN's gap or more), so the small cell can hold forms that a film wouldn't. They were all three neutral ones whose filled level lay within 0.3 eV of the conduction edge, three of 13 from there to 0.7, and seven of nine at +1 within 0.6, but none of 13 deeper forms. With electrons kept at the defect, 39 levels moved by 0.05 eV (root mean square; 4% of that gap), and 81 formation energies by 0.06, but 20 others, in which more than five atoms move over 0.5 Å, by 0.18 (15%). At the same structures, 16 r²SCAN levels differed in VASP by 0.04 eV, and 40 formation energies by 0.07 (root mean squares; 3 and 5% of the gap). From each method's conduction edge, 29 levels lay on average 0.57 eV higher in r²SCAN than in the RPA with G₀W₀'s edge, and 0.40 higher in HSE06 (19 and 14% of G₀W₀'s gap). DD-PBE0's and HISS's differed from the RPA's by 2 and 5% of it (root mean squares), though their gaps are 17% wider. Where the ionised vacancy barely stays at its site, how far it settles depends on the search. ", "lab_check": "We found no measured thermodynamic level or formation energy of this defect in an amorphous film, so those and their trends with composition are unchecked. In crystalline ZnO, each method makes the vacancy deep, with no stable +1 charge, as is observed. Its filled level's depth there was 32% (1.0 eV) less than its absorption peak's energy in HSE06, which misses our bar of 0.8 eV, and 9 to 11% less in DD-PBE0 and HISS. With no bar set, 53 neutral vacancies' filled levels in amorphous InGaZnO₄ were compared with the mean optical depths of states in two sorts of transistor, which were put down to vacancies only by comparison with DFT. On average HSE06's were 17 and 31% too shallow, DD-PBE0's 36 and 13% too deep, and HISS's within 15%. HSE06's gap of amorphous InGaZnO₄ is 21% under measured ones, and DD-PBE0's and HISS's are 8 to 9% over.", "cell": {"atoms": "In36 Ga12 Zn24 O96", "side_Å": 12.93, "film's_density_g/cm³": 6.19}, "site": "cell 4, site 155 (In3Zn), an O that was chosen at random, apart from its cell's others, but its defect then led to a lower form of the cell, in which it needn't be a typical one", "that_O_in_the_perfect_film": {"its_metals_(and_how_many_O_each_has)": "Zn at 1.91 Å (4 O), In at 2.13 Å (5 O), In at 2.29 Å (5 O), In at 2.48 Å (5 O)", "Bader_charge_e": -1.27, "electron's_potential_energy_over_the_mean_at_O_eV": -0.19, "atoms_within_3.5_Å_xyz": "O 0.00 0.00 0.00; Zn 0.70 -1.53 -0.89; In -1.42 0.73 -1.41; In -1.01 -1.14 1.70; In 1.56 1.89 -0.40; O 0.38 1.82 -2.06; O -2.42 1.69 0.19; O -2.21 -1.98 0.23; O -0.20 0.34 2.95; O -0.60 -1.93 -2.40; O 2.74 1.19 1.09; O 2.65 -1.64 -0.82; O 0.48 3.05 1.03; In 1.40 1.65 2.62; O 0.56 -3.42 -0.33"}, "cell's_gap_eV": {"r²SCAN": 1.1, "HSE06": 2.21, "DD-PBE0": 2.99, "HISS": 3.09, "HSE06, relaxed": 2.29}, "calculated_static_permittivity_in_the_correction": 13.9, "charges": [{"charge": "+2", "starting_structures": "25, of which 8 went to another place or bonding", "film's_change": {"furthest_move": "O by 1.68 Å", "move_over_0.5_Å": "10 O and 5 In", "bonds_broken": "10 In–O and 2 Ga–O", "bonds_made": "8 In–O and 2 Zn–O"}, "atoms_within_3.5_Å_xyz": "O 0.58 0.27 -1.62; O -1.36 -1.14 0.05; Zn 0.50 -1.56 -0.87; In -1.38 0.78 -0.97; O 0.15 2.02 0.55; In 1.74 1.81 -0.84; In -1.32 -1.48 2.07; O -0.33 0.16 2.95; In 1.26 1.35 2.38; O 2.58 -1.66 -0.77; O -2.61 1.95 0.29; O 2.89 1.36 0.98; O -0.64 -2.13 -2.51", "formation_energy_eV": {"r²SCAN": 2.0, "HSE06": 2.16, "DD-PBE0": 2.88, "HISS": 3.35, "HSE06, relaxed": 2.23}, "of_which_the_images'_correction_in_r²SCAN_eV": 0.36, "a_lower_form_one_hop_away": {"hop": "the vacancy moves", "barrier_in_r²SCAN_eV": 0.21, "formation_energy_eV": {"r²SCAN": 1.66, "HSE06": 1.69, "DD-PBE0": 2.4, "HISS": 2.64, "HSE06, relaxed": 1.83}}}, {"charge": "+1", "starting_structures": "6, of which 6 gave electrons to the conduction band", "no_form": "r²SCAN found none here, and the hybrids weren't tried."}, {"charge": "0", "starting_structures": "35, of which 9 gave electrons to the conduction band", "trapped_electrons": {"of_the_highest_filled_level": "In with 4 O has 18% (and gains 0.57 e), Zn with 3 O has 16% (and gains 0.34 e)", "closest_of_those_metals": "In–Zn at 2.70 Å, against 3.14 in the perfect film"}, "film's_change": {"furthest_move": "O by 1.16 Å", "move_over_0.5_Å": "6 O and 5 In", "bonds_broken": "5 In–O", "bonds_made": "4 In–O and 1 Ga–O"}, "atoms_within_3.5_Å_xyz": "Zn 0.32 -1.34 -0.79; In -1.31 0.78 -1.18; O 0.28 2.08 0.65; O 2.17 -0.59 -0.74; In 1.88 1.57 -0.67; O 0.55 1.78 -2.22; In -1.40 -1.51 2.07; O -0.31 0.10 2.91; O -2.23 -2.05 0.27; In 1.25 1.45 2.43; O -2.55 1.86 0.22; O -0.63 -2.05 -2.42; O 0.61 -3.26 -0.24", "trapped_electrons'_Kohn–Sham_level_eV": {"r²SCAN": -0.14, "HSE06": -0.55, "DD-PBE0": -1.23, "HISS": -0.89, "HSE06, relaxed": -0.82}, "formation_energy_eV": {"r²SCAN": 3.09, "HSE06": 2.96, "DD-PBE0": 3.02, "HISS": 3.65, "HSE06, relaxed": 2.92}}], "level_(+2/0)_from_the_conduction_edge_eV": {"r²SCAN": 0.54, "HSE06": 0.4, "DD-PBE0": 0.07, "HISS": 0.15, "HSE06, relaxed": 0.35}, "that_level_with_the_lower_forms_one_hop_away_eV": {"r²SCAN": 0.71, "HSE06": 0.63, "DD-PBE0": 0.31, "HISS": 0.5, "HSE06, relaxed": 0.54}, "stable_charge_at_the_conduction_edge,_before_any_hop": {"r²SCAN": "+2", "HSE06": "+2", "DD-PBE0": "+2", "HISS": "+2", "HSE06, relaxed": "+2"}, "those_methods_agree_on_it": true, "notes": ["Adding this defect and undoing it lowered the cell by 0.13 eV in r²SCAN, so the search began again from the lower cell, in which the chosen O may have moved, and all values are counted from that.", "At charge 0, in r²SCAN, the highest filled level lies over the conduction edge or within 0.3 eV of it, so in a larger cell the band may take its electrons.", "At charge 0, r²SCAN's search found a way under 0.2 eV high on which it gives electrons to the conduction band."], "note_on_the_runs": "A run of rough relaxations has up to four, with the time of all and the steps of the longest.", "run_times": ["rough r²SCAN relaxations of a search, in our DFT code, 79 runs (167 to 168 atoms): 50 to 883 s each on 8 vCPUs (AMD EPYC, Intel Xeon).", "relaxations with a learned potential, and not DFT, 4 runs (167 atoms): 3 to 7 s each on one shared H100.", "r²SCAN relaxation and single point, in our DFT code, 6 runs (167 to 168 atoms): 225 to 282 s each on 8 vCPUs (AMD EPYC).", "single points in HSE06, DD-PBE0, HISS, with the search for lower states, in our DFT code, 3 runs (167 to 168 atoms): 41 to 52 s each on one H200.", "HSE06 relaxation and single point, in our DFT code, 3 runs (167 to 168 atoms): 22 to 26 s each on one H200.", "rough r²SCAN relaxations of a search, in our DFT code, 4 runs (167 atoms): 281 to 427 s each on 4 vCPUs (AMD EPYC, Intel Xeon).", "the molecule O₂ in each method, in our DFT code (2 atoms): 46 s on one H200.", "r²SCAN force constants by finite differences, in our DFT code (168 atoms): 291 s on 8 vCPUs (AMD EPYC).", "single points in r²SCAN, HSE06, DD-PBE0, HISS, with the search for lower states, in our DFT code (168 atoms): 142 s on one H200.", "single points in HSE06, with the search for lower states, in our DFT code (168 atoms): 41 s on one H200."]}